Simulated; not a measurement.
{"formula": "KTl2TmCl6", "space_group": "R-3", "property": "band gap", "method": {"name": "HSE06, without phonons or spin–orbit coupling, but for the values that name the coupling", "program": "Our DFT code (and our DFT code for the ground state's spin–orbit coupling)", "known_error": "In our tests on ten halides of Tl or Pb, HSE06 without spin–orbit coupling missed the measured gap by 0.3 eV on average, either way."}, "notes": ["Real 4f levels can lie within the gap, and absorb light below it.", "In our tests on five halides of Tl or Pb, HSE06's gap with the coupling was 0.4 to 1.0 eV narrower than the measured one.", "Coordinates of k are in the reciprocal axes of the conventional cell.", "The remaining notes are on the crystal's structure and ground state.", "Tm is calculated as trivalent, with its 4f electrons held in the core, so their moment and levels are left out. Its PAW file is pslibrary's, regenerated with an added f projector that was set by agreement with VASP.", "Tm's empty 4f level may really lie below the conduction band, and narrow the gap."], "caution": "The crystal's structure or ground state is in some doubt; see the notes after the results.", "structure": {"cell": {"a": 7.884, "c": 17.158}, "sites": [["K", "3a", 0, 0, 0], ["Tl", "6c", 0, 0, 0.2641], ["Tm", "3b", 0, 0, 0.5], ["Cl", "18f", 0.0454, 0.286, 0.5879]], "relaxed_in": "r²SCAN+rVV10", "starting_structure": "a calculated one from the Alexandria database"}, "values": {"band_gap_eV": 5.09, "gap_type": "direct", "valence_top_at": "zone-boundary point k = (0, 0, 1.5)", "conduction_bottom_at": "zone-boundary point k = (0, 0, 1.5)", "least_direct_gap_eV": 5.09, "band_gap_with_spin_orbit_eV": 4.81, "least_direct_gap_with_spin_orbit_eV": 4.81}, "ground_state": {"method": "r²SCAN+rVV10", "program": "Our DFT code, and our DFT code for spin–orbit coupling", "energy_above_hull_meV_per_atom": 17, "band_gap_eV": 4.46, "band_gap_with_spin_orbit_eV": 4.18, "magnetic_order_without_4f_moments": "none"}, "notes_on_the_results": {"notes": ["The gap with spin–orbit coupling is HSE06's, less the 0.28 eV that the coupling takes from the gap in r²SCAN+rVV10 on this structure. That is only an estimate. The least direct gap with it is estimated in the same way. HSE06 itself wasn't run with the coupling, which the build that ran it can't add with 4f electrons in the core.", "The remaining notes are on the crystal's structure and ground state.", "The crystal's relaxation moved far from the starting structure.", "The crystal's relaxation began in space group R3 with 10 atoms in the primitive cell, and ended within 0.03 Å of the higher symmetry of space group R-3.", "The earlier builds can't add it with PAW files that hold 4f electrons in the core. The two runs' gaps are 4.18 eV with the coupling and 4.46 eV without it, and the gap that is given adds that change to the ground state's own."]}, "run_times": {"this_property": ["Our DFT code, HSE06 single point with band energies (10 atoms, 3×3×3 k-mesh, bands at 3 k-points): 73 s on 16 vCPUs (Intel Xeon)."]}}